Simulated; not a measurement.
{"property": "capture of carriers at a defect's level", "host": "wurtzite AlN", "formula": "AlN", "space_group": "P6_3mc", "defect": "Re on a site of Al", "symbol": "Re_Al", "level": "(-1/-2)", "method": "Every value is calculated by DFT, and not measured, in our plane-wave PAW DFT code. Each is under its method's name: the screened hybrid HSE06; DD-r²SCAN, which is r²SCAN with a share of 1/ε∞ = 0.236 of unscreened exact exchange; the middle-range hybrid HISS; or plain r²SCAN, whose gap is too narrow. The cell has 160 sites, on r²SCAN's lattice, with one mean-value k-point and smooth cutoffs centred on 480 eV (HSE06 and HISS) and 510 eV (DD-r²SCAN and r²SCAN). Each charge's start came from a search of many sites, shapes and spins in r²SCAN and HSE06. HSE06 relaxed those starts. To find two states that a downhill path joins, one charge's structure is then given the other charge and relaxed. Each method relaxed both states at those spins, and followed each along the line through the minima, with closed shells kept unpolarised. Lower electronic states were searched for at both minima's structures, and not at the other points. The points take a looser SCF tolerance than the default, which moved a test's energy by under 0.2 meV. Where the carrier leaves its orbital on the defect, the difference of the two curves is extended as a straight line. Levels have Kumagai and Oba's correction (Phys. Rev. B 89, 195205), and count from that method's own band edges. The ions beyond the cell are added, as a second vibration that a point charge displaces, to the relaxation energies, Huang–Rhys factors, light, barriers and cross-sections. Cross-sections follow Alkauskas, Yan and Van de Walle (Phys. Rev. B 90, 075202), on each method's anharmonic curves. All take HSE06's electron–phonon coupling with the bands within 26 meV of the edge, uncorrected for the cell's charge, and a point charge's Sommerfeld factor at HSE06's harmonic mean mass. That analysis is by our own code. There is no spin–orbit coupling, dispersion term, vibrational entropy or narrowing of the gap by vibrations.", "lab_check": {"result": "This kind missed most of the marks that were set before it was compared with measurements. Only its levels passed. The figures are HSE06's, mostly for Si, Ge and GaN, and no gate oxide or silicon nitride was checked.", "levels": "Passed in HSE06 and DD-r²SCAN, and missed in the other two. 55 of 57 were found, and missed by 0.13 eV on average (10% of the gap), and by up to 0.67. DD-r²SCAN's missed by 0.13, HISS's by 0.18 and r²SCAN's by 0.28. Differences within a host missed by 0.14 eV, which is 90% of their mean size, though those over 0.2 eV had the right sign in 93% of pairs. The only three in oxides (Ga₂O₃ and ZnO) were all about 0.4 eV too shallow (34 to 71% of their depth). HSE06's gaps of GaN and AlN are 8% too narrow, and the other hybrids' 5 to 16% too wide. Oxides' gaps may be further off.", "relaxation_energies": "Missed. 20 were too large by 0.17 eV on average (53% of the measured mean), as an offset and not a factor, and the other hybrids' were larger still. In GaN about 0.07 eV of that comes from how the measured ones are defined. Changes within a host were good to 28%, and those over 0.1 eV had the right sign in 96% of pairs. Ten phonon energies were 37% too low, largely as they leave out the ions beyond the cell.", "light": "Missed. All 16 energies were too low, by 0.45 eV on average (17%; DD-r²SCAN's missed by 12% and HISS's by 11%) and by up to 1.3 in ZnO, though changes over 0.2 eV within a host all had the right sign. Ten widths in GaN were within 11% on average, but their order was unreliable.", "cross_sections": "Missed badly. 30 of 44 got a value. The 16 that release under three times their relaxation energy were off by a median factor of 10, and by up to 10⁵. The other 14 were off by a median factor of about 6,000, and by up to 10¹⁰ or more, nearly all too low, as were all 7 at attractive centres.", "barriers": "Missed. The cross-sections' own had a value for only 11, which missed by 0.02 eV on average, or as much as their size. Of the 16 classical barriers on the curves, 8 were under 0.1 eV, and the rest were 0.12 to 2.3 eV. So a high barrier or a small cross-section here doesn't show that the real capture is slow."}, "known_error": "A random sample, of 69 levels of 25 defects, was repeated in HSE06 in a cell about twice as large, at one k-point. In gaps over 2 eV the levels moved by 0.3% of the gap on average, the relaxation energies by 1.5% of their mean and the barriers by 5% of theirs. In narrower gaps those were 1.3%, 7% and 27%, the last mostly in a few cases. Cross-sections typically moved under twofold, but at worst by over 10⁵ (in Ge). By the later, fuller set of those repeats, about one in nine distances between the minima, and one in seven Huang–Rhys factors, moved by 10% or more. Searching 26 crossings in all coordinates changed their barriers by about 20% of their mean, and lowered 5 by over 0.1 eV. In a small cell, VASP's HSE06 repeated 172 sums of the two relaxation energies to 0.3% of their mean in the wider gaps, and to 0.5% in the narrower. In one more it ended in another electronic state, and was 55% higher. A barrier that rests on an extended curve is rough. Searching 47 defects again, with three times the random moves, found a state that was over 0.1 eV lower at 5 of their 154 stable charges (3%), all in oxides.", "definitions": "Q is the mass-weighted distance along the straight line from the higher charge's minimum (x = 0) to the lower's (x = 1). A charge's relaxation energy is its energy at the other's structure above its own minimum. Its phonon energy is from the cell's curvature along Q about that minimum, and its Huang–Rhys factor counts the phonons in its relaxation. A barrier on the curves is the least classical energy at which the two states meet, with the carrier at its band's edge. Tunnelling or a crossing off the line can make a real activation energy far lower, and a repulsive centre's field adds to it. Marcus's is (released − λ)²/4λ, for the mean relaxation energy λ, where the two are within twofold. A capture is inverted if it releases more than the final charge's relaxation energy. Light's energies are vertical ones, between the level and that band's edge. They're given where they lie in the gap and both charges keep the carrier on the defect, and don't show that it glows. A width is at half height, for a Gaussian. It takes one vibration along the line for all those in the cell, and so is narrower than they would give wherever soft and stiff ones both take part. A cross-section is for direct capture by many phonons alone, into one final structure, and is the coefficient over √(3kT/m), with the density-of-states mass. It leaves out capture through excited or hydrogen-like states, other vibrations, Auger capture and light, so a real one can be far larger. The carrier is taken to be in its band, though many oxides trap holes by themselves. A host's atom between the sites, with an empty site beside it, has sometimes just swung aside by about 1 Å, with its bonds whole. A small v is a vacancy.", "notes_with_values_in_HSE06_unless_they_name_another_method": ["Some of these results are doubtful; see the notes after them."], "band_gap_eV": {"HSE06": 5.59, "DD-r²SCAN": 6.65, "HISS": 6.62, "r²SCAN": 4.91}, "level_above_valence_band_eV": {"HSE06": 5.14, "DD-r²SCAN": 5.74, "HISS": 5.79, "r²SCAN": 4.5}, "distance_between_the_minima_u½Å": {"HSE06": 3.83, "DD-r²SCAN": 4.08, "HISS": 3.97, "r²SCAN": 3.75}, "longest_move_of_an_atom_Å": {"HSE06": 0.26, "DD-r²SCAN": 0.27, "HISS": 0.27, "r²SCAN": 0.24}, "part_of_each_relaxation_energy_from_ions_beyond_the_cell_eV": 0.2, "states": [{"charge": -1, "net_spin_μB": 5, "structure_in_HSE06": "One Re lies on a 4-fold site of Al, with 4 N at 2.09 to 2.14 Å.", "relaxation_energy_eV": {"HSE06": 0.81, "DD-r²SCAN": 0.86, "HISS": 0.87, "r²SCAN": 0.82}, "phonon_energy_meV": {"HSE06": 18, "DD-r²SCAN": 18, "HISS": 18, "r²SCAN": 19}, "Huang_Rhys_factor": {"HSE06": 36.0, "DD-r²SCAN": 39.0, "HISS": 39.0, "r²SCAN": 35.0}}, {"charge": -2, "net_spin_μB": 4, "structure_in_HSE06": "One Re lies 0.36 Å from a 4-fold site of Al, with 4 N at 2.08 to 2.27 Å and 1 Al at 2.67 Å.", "relaxation_energy_eV": {"HSE06": 0.74, "DD-r²SCAN": 0.81, "HISS": 0.78, "r²SCAN": 0.76}, "phonon_energy_meV": {"HSE06": 22, "DD-r²SCAN": 22, "HISS": 22, "r²SCAN": 23}, "Huang_Rhys_factor": {"HSE06": 27.0, "DD-r²SCAN": 29.0, "HISS": 28.0, "r²SCAN": 26.0}}], "electron_capture": {"reaction": "Re_Al(-1) + e⁻ → Re_Al(-2)", "centre": "repulsive", "energy_released_eV": {"HSE06": 0.46, "DD-r²SCAN": 0.91, "HISS": 0.83, "r²SCAN": 0.41}, "barrier_rests_on_an_extended_curve_in": "DD-r²SCAN and HISS", "barrier_on_the_curves_eV": {"HSE06": 0.03, "DD-r²SCAN": 0.0, "HISS": 0.0, "r²SCAN": 0.05}, "Marcus's_barrier_eV": {"HSE06": 0.03, "DD-r²SCAN": 0.0, "HISS": 0.0, "r²SCAN": 0.05}, "emitted_light_eV": {"DD-r²SCAN": 0.1, "HISS": 0.05}, "absorbed_light_that_frees_the_carrier_eV": {"HSE06": 1.27, "DD-r²SCAN": 1.77, "HISS": 1.7, "r²SCAN": 1.23}, "direct_multiphonon_cross_section_at_300_K_cm²": {"HSE06": 2.2e-18, "DD-r²SCAN": 7.4e-18, "HISS": 7.3e-18, "r²SCAN": 9.1e-19}, "its_range_among_the_hybrids_in_decades": 0.5, "in_HSE06": {"coupling_eV_per_u½Å": 0.0066, "coupling_taken_at": "Re_Al(-2)", "Sommerfeld_factor_at_300_K": 0.0077, "coefficient_at_300_K_cm³_per_s": 4.7e-11, "cross_section_cm²": {"150 K": 4.9e-19, "450 K": 4.2e-18}, "its_activation_energy_near_300_K_eV": 0.05}}, "hole_capture": {"reaction": "Re_Al(-2) + h⁺ → Re_Al(-1)", "centre": "attractive", "energy_released_eV": {"HSE06": 5.14, "DD-r²SCAN": 5.74, "HISS": 5.79, "r²SCAN": 4.5}, "barrier_on_the_curves_eV": {"HSE06": "over 2.5", "DD-r²SCAN": "over 2.5", "HISS": "over 2.5", "r²SCAN": "over 2.5"}, "Marcus's_barrier_eV": {"HSE06": "over 2.5", "DD-r²SCAN": "over 2.5", "HISS": "over 2.5", "r²SCAN": "over 2.5"}, "emitted_light_eV": {"HSE06": 4.32, "DD-r²SCAN": 4.88, "HISS": 4.91, "r²SCAN": 3.68}, "its_width_at_0_K_eV": {"HSE06": 0.44, "DD-r²SCAN": 0.44, "HISS": 0.45, "r²SCAN": 0.44}, "absorbed_light_that_frees_the_carrier_eV": {"DD-r²SCAN": 6.55, "HISS": 6.57}, "doubts_on_the_cross_section": "In HSE06 the capture releases over three times its relaxation energy, where one vibration gives far too little, and other routes usually take over. An attractive centre often captures much faster through its hydrogen-like states.", "direct_multiphonon_cross_section_at_300_K_cm²": {"HSE06": "under 1e-24", "DD-r²SCAN": "under 1e-24", "HISS": "under 1e-24", "r²SCAN": "under 1e-24"}, "in_HSE06": {"coupling_eV_per_u½Å": 0.012, "coupling_taken_at": "Re_Al(-2)", "Sommerfeld_factor_at_300_K": 32.0}}, "agreement_between_methods": {"the_level_lies": {"in the gap's upper half": "HSE06, DD-r²SCAN, HISS and r²SCAN"}, "the_lower_barrier_on_the_curves_is": {"the electron's": "HSE06, DD-r²SCAN, HISS and r²SCAN"}, "the_electron's_capture_is": {"not inverted": "HSE06 and r²SCAN", "inverted": "DD-r²SCAN and HISS"}, "the_hole's_capture_is": {"inverted": "HSE06, DD-r²SCAN, HISS and r²SCAN"}, "range_of_λ_among_the_hybrids_as_percent_of_its_mean": 7}, "atoms_in_HSE06": {"orbital_that_takes_the_carrier": "By Löwdin's projections at x = 0.5 and one k-point, which can make like atoms differ, it has 80% on Re1 (mostly d), and 1% on the half of the atoms that is furthest from the defect.", "bonds_and_near_distances_that_change_most_Å_from_-1_to_-2": ["N3–Re1 2.144 → 2.274", "N2–Re1 2.143 → 2.271", "N4–Re1 2.145 → 2.086", "Al2–N5 1.899 → 1.956", "Al3–N6 1.923 → 1.963", "Al1–N1 1.851 → 1.815"], "columns": "atom | place at x = 0, in Å from the defect's middle | move to x = 1, in Å | moments at x = 0 and 1, in μB | Bader charges likewise", "nearest_atoms": ["Re1 | 0.00 0.00 0.00 | -0.19 0.11 0.14 | 3.35 2.49 | 1.01 0.44", "N1 | 0.00 0.00 2.09 | 0.09 -0.06 0.11 | 0.15 0.13 | -2.28 -2.32", "N2 | 1.71 0.99 -0.83 | -0.02 -0.03 0.02 | 0.17 0.11 | -2.30 -2.34", "N3 | 0.00 -1.97 -0.83 | 0.02 0.03 0.02 | 0.17 0.10 | -2.30 -2.34", "N4 | -1.71 0.99 -0.83 | -0.03 0.02 -0.09 | 0.17 0.15 | -2.30 -2.30", "Al1 | 0.00 -1.82 2.41 | 0.02 -0.03 0.00 | 0.06 0.05 | 2.48 2.48", "Al2 | -1.58 0.92 2.41 | 0.05 -0.03 -0.10 | 0.06 0.09 | 2.48 2.47", "N5 | -1.58 0.92 4.30 | 0.01 -0.01 -0.04 | 0.01 0.00 | -2.49 -2.48", "Al3 | 0.00 0.00 4.81 | 0.01 -0.01 -0.07 | 0.01 0.01 | 2.49 2.49", "N6 | 0.00 0.00 6.73 | 0.01 -0.01 -0.03 | 0.00 0.00 | -2.48 -2.48"]}, "curves_in_HSE06": {"columns": "x | Q in u½Å | the cell's energy in eV above its own minimum, of Re_Al(-1) | of Re_Al(-2). Brackets mark a point that the curve leaves out, as one charge's electrons are changing their state there or before it, and a dash one that wasn't obtained.", "points": ["-2.00 | -7.67 | 2.615 | –", "-1.49 | -5.72 | 1.409 | –", "-1.00 | -3.84 | 0.616 | –", "-0.50 | -1.91 | 0.146 | (0.947)", "0.00 | 0.00 | 0.000 | 0.537", "0.25 | 0.96 | 0.035 | 0.342", "0.50 | 1.92 | 0.142 | 0.170", "0.75 | 2.87 | 0.330 | 0.047", "1.00 | 3.83 | 0.614 | 0.000", "1.44 | 5.53 | 1.416 | 0.185", "1.78 | 6.83 | 2.342 | 0.630", "2.13 | 8.16 | 3.631 | 1.431", "2.47 | 9.46 | 5.306 | 2.640"]}, "host_crystal": {"primitive_cell_Å": ["3.1071 0.0000 0.0000", "-1.5536 2.6908 0.0000", "0.0000 0.0000 4.9789"], "supercell_matrix": [[-4, 0, 0], [1, -2, 2], [2, 5, 0]], "nearest_image_Å": 12.4, "means_over_directions_in_r²SCAN": {"optical_permittivity": 4.24, "static_permittivity": 8.23, "mean_longitudinal_optical_phonon_meV": 113}, "masses_of_one_band_and_valley_in_HSE06": {"electron": {"density_of_states": 0.3, "harmonic_mean": 0.3}, "hole": {"density_of_states": 1.6, "harmonic_mean": 0.64}}}, "notes_on_the_results": {"notes_with_values_in_HSE06_unless_they_name_another_method": ["This Re_Al(-2) lies 0.13 eV above the lowest that was found at that charge, which has a net spin of 0 μB against this one's 4. The level between the two charges' lowest states is at 5.00 eV from the valence band's edge.", "One carrier changes the net spin by only 1 μB, so no single capture joins the two charges' lowest states.", "In DD-r²SCAN, HISS and r²SCAN the carrier changes its orbital on the defect between the minima. The curves keep to one orbital, so barriers beyond that change are less sure."]}, "run_times": ["HSE06 relaxation and search for lower electronic states in our DFT code, 4 runs (160 atoms): 21 to 33 s each on one H100.", "HSE06 in our DFT code: both charges' relaxations, the points of both curves, and the searches for lower electronic states (160 atoms): 232 s on one H100.", "HSE06 relaxation of the perfect supercell, and band edges in the primitive cell, in our DFT code (160 atoms): 16 s on one H200.", "HSE06 electron–phonon couplings with the band edges in our DFT code (160 atoms): 66 s on one H100.", "DD-r²SCAN in our DFT code: both charges' relaxations, the points of both curves, and the searches for lower electronic states (160 atoms): 228 s on one H100.", "DD-r²SCAN relaxation of the perfect supercell, and band edges in the primitive cell, in our DFT code (160 atoms): 17 s on one H200.", "HISS in our DFT code: both charges' relaxations, the points of both curves, and the searches for lower electronic states (160 atoms): 233 s on one H100.", "HISS relaxation of the perfect supercell, and band edges in the primitive cell, in our DFT code (160 atoms): 34 s on one H200.", "r²SCAN in our DFT code: both charges' relaxations, the points of both curves, and the searches for lower electronic states (160 atoms): 490 s on 32 vCPUs (AMD EPYC).", "r²SCAN relaxation of the perfect supercell, and band edges in the primitive cell, in our DFT code (160 atoms): 12 s on one H200."]}